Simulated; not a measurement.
{"formula": "BaSrMgTaO6", "space_group": "F-43m", "property": "magnetic moments under pressure", "method": {"name": "r²SCAN, from cells of slightly less and more volume with the shape and atoms relaxed, at 0 K", "program": "dft", "known_error": "In our tests of r²SCAN on three strongly magnetic metals, the net moment's fall with pressure was within 12% of the measured one in two of them, but three times too small in YFe₂, and in 29 crystals whose d ln m/d ln V was 1 or more, another meta-GGA found no magnetic order in half, and typically differed by a factor of two in the rest."}, "notes": ["The values leave out spin–orbit coupling.", "The remaining notes are on the crystal's structure and ground state.", "r²SCAN can give a metal moments that are too large, or that the real one lacks, and can choose the wrong order."], "caution": "The crystal's structure or ground state is in some doubt; see the notes after the results.", "values": {"log_moment_slope_with_log_volume": 0.28, "hydrostatic_bulk_modulus_GPa": 131}, "structure": {"cell": {"a": 8.107}, "sites": [["Ba", "4a", 0, 0, 0], ["Sr", "4b", 0.5, 0.5, 0.5], ["Mg", "4c", 0.25, 0.25, 0.25], ["Ta", "4d", 0.75, 0.75, 0.75], ["O", "24g", 0.5056, 0.25, 0.25]], "relaxed_in": "r²SCAN", "starting_structure": "a calculated one from the Alexandria database"}, "ground_state": {"method": "r²SCAN", "program": "dft", "energy_above_hull_meV_per_atom": 89, "magnetic_order": "ferromagnetic"}, "notes_on_the_results": {"notes": ["With 2% less and more volume (steps of 0.02 in ln V), and the shape and atoms relaxed, in the same magnetic order, the pressure changes by +2.74 and −2.51 GPa, which is a bulk modulus of 131 GPa.", "The integral of the spin density's size, which is 0.12 μB per atom, changes by −0.57% when squeezed and by +0.54% when stretched, so d ln m/d ln V is 0.28. The net moment doesn't change.", "The remaining notes are on the crystal's structure and ground state.", "The crystal's carriers and moments are those of holes in its anions' p bands. A functional without exact exchange spreads such holes too far, and so can a hybrid on the same symmetric structure. A real crystal would probably trap them, on single anions or in bonds between two, and not be a magnetic metal."]}, "run_times": {"this_property": ["r²SCAN relaxation in a fixed cell, 3 runs (10 atoms, 9×9×9 k-mesh, spin-polarised): from 10 s (1 step) to 23 s (3 steps) on 16 vCPUs (Intel Xeon), summing to 46 s."]}}